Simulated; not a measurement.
{"series": "Responses to fields and strains: AlN with 2 X on cation sites and 2 Ge on cation sites, in a cell of 48 formula units, stress-free", "what_changes": "the element X", "about": "These values are gathered from the members' own records, and the series may have further members that aren't given here. A pair of members is compared in the methods that have both. The methods disagree on it if two put it in opposite orders, each by more than any stated margin, and it's otherwise too close to tell if one is within that margin. Signs are counted likewise. A percentage is null where the mean size is within the margin. Agreement between methods doesn't show that they're right.", "quantities": [{"quantity": "the wurtzite phase's static permittivity along c", "methods_and_checks": ["DFT, for one domain at 0 K, from structures that the learned potential PET-MAD proposed. Each functional has its own relaxations. Against measurements, the static permittivity of stress-free cells in r²SCAN+rVV10 had errors of −35 to +15% (9 values) in AlN and its alloys."], "members": [{"member": "Be", "r²SCAN+rVV10": 9.36, "r²SCAN": 9.39, "PBEsol": 10.0, "LDA": 9.73, "HSE06": 9.34}, {"member": "Mg", "r²SCAN+rVV10": 9.22, "r²SCAN": 9.24, "PBEsol": 9.88, "LDA": 9.61, "HSE06": 9.2}, {"member": "Ca", "r²SCAN+rVV10": 9.48, "r²SCAN": 9.5, "PBEsol": 10.15, "LDA": 9.88, "HSE06": 9.45}, {"member": "Sr", "r²SCAN+rVV10": 10.26, "r²SCAN": 10.3, "PBEsol": 10.88, "LDA": 10.63, "HSE06": 10.17}, {"member": "Zn", "r²SCAN+rVV10": 9.31, "r²SCAN": 9.34, "PBEsol": 9.97, "LDA": 9.7, "HSE06": 9.29}], "agreement": {"margin": 0.05, "all methods": {"on_each_member's_sign": {"agree": 5, "disagree": 0}, "on_each_pair's_order": {"agree": 9, "disagree": 0, "too_close_to_tell": 1}}, "r²SCAN against r²SCAN+rVV10": {"on_each_member's_sign": {"agree": 5, "disagree": 0}, "on_each_pair's_order": {"agree": 9, "disagree": 0, "too_close_to_tell": 1}, "mean_difference": 0.028, "mean_absolute_difference_as_percent_of_the_mean_size": 0.3, "mean_absolute_difference_in_changes_between_members_as_percent_of_their_mean_size": 2.2}, "PBEsol against r²SCAN+rVV10": {"on_each_member's_sign": {"agree": 5, "disagree": 0}, "on_each_pair's_order": {"agree": 9, "disagree": 0, "too_close_to_tell": 1}, "mean_difference": 0.65, "mean_absolute_difference_as_percent_of_the_mean_size": 6.8, "mean_absolute_difference_in_changes_between_members_as_percent_of_their_mean_size": 5.3}, "LDA against r²SCAN+rVV10": {"on_each_member's_sign": {"agree": 5, "disagree": 0}, "on_each_pair's_order": {"agree": 9, "disagree": 0, "too_close_to_tell": 1}, "mean_difference": 0.384, "mean_absolute_difference_as_percent_of_the_mean_size": 4.0, "mean_absolute_difference_in_changes_between_members_as_percent_of_their_mean_size": 3.6}, "HSE06 against r²SCAN+rVV10": {"on_each_member's_sign": {"agree": 5, "disagree": 0}, "on_each_pair's_order": {"agree": 9, "disagree": 0, "too_close_to_tell": 1}, "mean_difference": -0.036, "mean_absolute_difference_as_percent_of_the_mean_size": 0.4, "mean_absolute_difference_in_changes_between_members_as_percent_of_their_mean_size": 6.7}}}, {"quantity": "the wurtzite phase's e33, in C/m²", "methods_and_checks": ["DFT, for one domain at 0 K, from structures that the learned potential PET-MAD proposed. Each functional has its own relaxations. Against measurements, the constants e of stress-free cells in r²SCAN+rVV10 had errors of −13 to +24% (14 values) in AlN and its alloys."], "members": [{"member": "Be", "r²SCAN+rVV10": 1.44, "r²SCAN": 1.4, "PBEsol": 1.53, "LDA": 1.59, "HSE06": 1.47}, {"member": "Mg", "r²SCAN+rVV10": 1.48, "r²SCAN": 1.44, "PBEsol": 1.55, "LDA": 1.61, "HSE06": 1.5}, {"member": "Ca", "r²SCAN+rVV10": 1.48, "r²SCAN": 1.43, "PBEsol": 1.55, "LDA": 1.61, "HSE06": 1.49}, {"member": "Sr", "r²SCAN+rVV10": 1.49, "r²SCAN": 1.45, "PBEsol": 1.55, "LDA": 1.61, "HSE06": 1.5}, {"member": "Zn", "r²SCAN+rVV10": 1.43, "r²SCAN": 1.39, "PBEsol": 1.51, "LDA": 1.56, "HSE06": 1.46}], "agreement": {"margin": 0.015, "all methods": {"on_each_member's_sign": {"agree": 5, "disagree": 0}, "on_each_pair's_order": {"agree": 6, "disagree": 0, "too_close_to_tell": 4}}, "r²SCAN against r²SCAN+rVV10": {"on_each_member's_sign": {"agree": 5, "disagree": 0}, "on_each_pair's_order": {"agree": 6, "disagree": 0, "too_close_to_tell": 4}, "mean_difference": -0.042, "mean_absolute_difference_as_percent_of_the_mean_size": 2.9, "mean_absolute_difference_in_changes_between_members_as_percent_of_their_mean_size": 12.5}, "PBEsol against r²SCAN+rVV10": {"on_each_member's_sign": {"agree": 5, "disagree": 0}, "on_each_pair's_order": {"agree": 6, "disagree": 0, "too_close_to_tell": 4}, "mean_difference": 0.074, "mean_absolute_difference_as_percent_of_the_mean_size": 5.1, "mean_absolute_difference_in_changes_between_members_as_percent_of_their_mean_size": 43.8}, "LDA against r²SCAN+rVV10": {"on_each_member's_sign": {"agree": 5, "disagree": 0}, "on_each_pair's_order": {"agree": 6, "disagree": 0, "too_close_to_tell": 4}, "mean_difference": 0.132, "mean_absolute_difference_as_percent_of_the_mean_size": 9.0, "mean_absolute_difference_in_changes_between_members_as_percent_of_their_mean_size": 37.5}, "HSE06 against r²SCAN+rVV10": {"on_each_member's_sign": {"agree": 5, "disagree": 0}, "on_each_pair's_order": {"agree": 6, "disagree": 0, "too_close_to_tell": 4}, "mean_difference": 0.02, "mean_absolute_difference_as_percent_of_the_mean_size": 1.4, "mean_absolute_difference_in_changes_between_members_as_percent_of_their_mean_size": 37.5}}}, {"quantity": "the wurtzite phase's d33 with its plane clamped, in pm/V", "methods_and_checks": ["DFT, for one domain at 0 K, from structures that the learned potential PET-MAD proposed. Each functional has its own relaxations. Against measurements, the constants d of stress-free cells in r²SCAN+rVV10 had errors of −22 to +28% (9 values) in AlN and its alloys."], "members": [{"member": "Be", "r²SCAN+rVV10": 3.75, "r²SCAN": 3.63, "PBEsol": 4.3, "LDA": 4.28, "HSE06": 3.85}, {"member": "Mg", "r²SCAN+rVV10": 3.95, "r²SCAN": 3.83, "PBEsol": 4.5, "LDA": 4.45, "HSE06": 4.03}, {"member": "Ca", "r²SCAN+rVV10": 4.11, "r²SCAN": 3.99, "PBEsol": 4.67, "LDA": 4.65, "HSE06": 4.19}, {"member": "Sr", "r²SCAN+rVV10": 4.16, "r²SCAN": 4.05, "PBEsol": 4.68, "LDA": 4.66, "HSE06": 4.22}, {"member": "Zn", "r²SCAN+rVV10": 3.73, "r²SCAN": 3.62, "PBEsol": 4.24, "LDA": 4.2, "HSE06": 3.82}], "agreement": {"margin": 0.05, "all methods": {"on_each_member's_sign": {"agree": 5, "disagree": 0}, "on_each_pair's_order": {"agree": 8, "disagree": 0, "too_close_to_tell": 2}}, "r²SCAN against r²SCAN+rVV10": {"on_each_member's_sign": {"agree": 5, "disagree": 0}, "on_each_pair's_order": {"agree": 8, "disagree": 0, "too_close_to_tell": 2}, "mean_difference": -0.116, "mean_absolute_difference_as_percent_of_the_mean_size": 2.9, "mean_absolute_difference_in_changes_between_members_as_percent_of_their_mean_size": 2.5}, "PBEsol against r²SCAN+rVV10": {"on_each_member's_sign": {"agree": 5, "disagree": 0}, "on_each_pair's_order": {"agree": 8, "disagree": 0, "too_close_to_tell": 2}, "mean_difference": 0.538, "mean_absolute_difference_as_percent_of_the_mean_size": 13.7, "mean_absolute_difference_in_changes_between_members_as_percent_of_their_mean_size": 10.7}, "LDA against r²SCAN+rVV10": {"on_each_member's_sign": {"agree": 5, "disagree": 0}, "on_each_pair's_order": {"agree": 8, "disagree": 0, "too_close_to_tell": 2}, "mean_difference": 0.508, "mean_absolute_difference_as_percent_of_the_mean_size": 12.9, "mean_absolute_difference_in_changes_between_members_as_percent_of_their_mean_size": 13.9}, "HSE06 against r²SCAN+rVV10": {"on_each_member's_sign": {"agree": 5, "disagree": 0}, "on_each_pair's_order": {"agree": 8, "disagree": 0, "too_close_to_tell": 2}, "mean_difference": 0.082, "mean_absolute_difference_as_percent_of_the_mean_size": 2.1, "mean_absolute_difference_in_changes_between_members_as_percent_of_their_mean_size": 7.4}}}, {"quantity": "the wurtzite phase's thickness coupling kt², in %", "methods_and_checks": ["DFT, for one domain at 0 K, from structures that the learned potential PET-MAD proposed. Each functional has its own relaxations. Against measurements, the coupling of stress-free cells in r²SCAN+rVV10 had errors of −4 to +94% (7 values) in AlN and its alloys."], "members": [{"member": "Be", "r²SCAN+rVV10": 6.1, "r²SCAN": 5.7, "PBEsol": 6.9, "LDA": 7.3, "HSE06": 6.4}, {"member": "Mg", "r²SCAN+rVV10": 6.7, "r²SCAN": 6.3, "PBEsol": 7.4, "LDA": 7.8, "HSE06": 6.9}, {"member": "Ca", "r²SCAN+rVV10": 6.8, "r²SCAN": 6.4, "PBEsol": 7.4, "LDA": 7.9, "HSE06": 7.0}, {"member": "Sr", "r²SCAN+rVV10": 6.4, "r²SCAN": 6.0, "PBEsol": 7.0, "LDA": 7.4, "HSE06": 6.6}, {"member": "Zn", "r²SCAN+rVV10": 6.1, "r²SCAN": 5.7, "PBEsol": 6.7, "LDA": 7.1, "HSE06": 6.3}], "agreement": {"margin": 0.15, "all methods": {"on_each_member's_sign": {"agree": 5, "disagree": 0}, "on_each_pair's_order": {"agree": 7, "disagree": 0, "too_close_to_tell": 3}}, "r²SCAN against r²SCAN+rVV10": {"on_each_member's_sign": {"agree": 5, "disagree": 0}, "on_each_pair's_order": {"agree": 8, "disagree": 0, "too_close_to_tell": 2}, "mean_difference": -0.4, "mean_absolute_difference_as_percent_of_the_mean_size": 6.2, "mean_absolute_difference_in_changes_between_members_as_percent_of_their_mean_size": 0.0}, "PBEsol against r²SCAN+rVV10": {"on_each_member's_sign": {"agree": 5, "disagree": 0}, "on_each_pair's_order": {"agree": 7, "disagree": 0, "too_close_to_tell": 3}, "mean_difference": 0.66, "mean_absolute_difference_as_percent_of_the_mean_size": 10.3, "mean_absolute_difference_in_changes_between_members_as_percent_of_their_mean_size": 25.0}, "LDA against r²SCAN+rVV10": {"on_each_member's_sign": {"agree": 5, "disagree": 0}, "on_each_pair's_order": {"agree": 7, "disagree": 0, "too_close_to_tell": 3}, "mean_difference": 1.08, "mean_absolute_difference_as_percent_of_the_mean_size": 16.8, "mean_absolute_difference_in_changes_between_members_as_percent_of_their_mean_size": 25.0}, "HSE06 against r²SCAN+rVV10": {"on_each_member's_sign": {"agree": 5, "disagree": 0}, "on_each_pair's_order": {"agree": 8, "disagree": 0, "too_close_to_tell": 2}, "mean_difference": 0.22, "mean_absolute_difference_as_percent_of_the_mean_size": 3.4, "mean_absolute_difference_in_changes_between_members_as_percent_of_their_mean_size": 10.0}}}, {"quantity": "the wurtzite phase's C33, in GPa", "methods_and_checks": ["DFT, for one domain at 0 K, from structures that the learned potential PET-MAD proposed. Each functional has its own relaxations. Against measurements, the stiffness of stress-free cells in r²SCAN+rVV10 had errors of −16 to +14% (19 values) in AlN and its alloys."], "members": [{"member": "Be", "r²SCAN+rVV10": 385.0, "r²SCAN": 384.0, "PBEsol": 355.0, "LDA": 372.0, "HSE06": 382.0}, {"member": "Mg", "r²SCAN+rVV10": 375.0, "r²SCAN": 375.0, "PBEsol": 346.0, "LDA": 362.0, "HSE06": 372.0}, {"member": "Ca", "r²SCAN+rVV10": 359.0, "r²SCAN": 359.0, "PBEsol": 331.0, "LDA": 347.0, "HSE06": 357.0}, {"member": "Sr", "r²SCAN+rVV10": 358.0, "r²SCAN": 357.0, "PBEsol": 330.0, "LDA": 346.0, "HSE06": 355.0}, {"member": "Zn", "r²SCAN+rVV10": 385.0, "r²SCAN": 384.0, "PBEsol": 355.0, "LDA": 373.0, "HSE06": 381.0}], "agreement": {"margin": 1.5, "all methods": {"on_each_member's_sign": {"agree": 5, "disagree": 0}, "on_each_pair's_order": {"agree": 8, "disagree": 0, "too_close_to_tell": 2}}, "r²SCAN against r²SCAN+rVV10": {"on_each_member's_sign": {"agree": 5, "disagree": 0}, "on_each_pair's_order": {"agree": 8, "disagree": 0, "too_close_to_tell": 2}, "mean_difference": -0.6, "mean_absolute_difference_as_percent_of_the_mean_size": 0.2, "mean_absolute_difference_in_changes_between_members_as_percent_of_their_mean_size": 3.8}, "PBEsol against r²SCAN+rVV10": {"on_each_member's_sign": {"agree": 5, "disagree": 0}, "on_each_pair's_order": {"agree": 8, "disagree": 0, "too_close_to_tell": 2}, "mean_difference": -29.0, "mean_absolute_difference_as_percent_of_the_mean_size": 7.8, "mean_absolute_difference_in_changes_between_members_as_percent_of_their_mean_size": 7.5}, "LDA against r²SCAN+rVV10": {"on_each_member's_sign": {"agree": 5, "disagree": 0}, "on_each_pair's_order": {"agree": 8, "disagree": 0, "too_close_to_tell": 2}, "mean_difference": -12.4, "mean_absolute_difference_as_percent_of_the_mean_size": 3.3, "mean_absolute_difference_in_changes_between_members_as_percent_of_their_mean_size": 3.8}, "HSE06 against r²SCAN+rVV10": {"on_each_member's_sign": {"agree": 5, "disagree": 0}, "on_each_pair's_order": {"agree": 8, "disagree": 0, "too_close_to_tell": 2}, "mean_difference": -3.0, "mean_absolute_difference_as_percent_of_the_mean_size": 0.8, "mean_absolute_difference_in_changes_between_members_as_percent_of_their_mean_size": 5.0}}}]}